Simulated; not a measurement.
{"formula": "RbCe2Se3", "space_group": "P6_3/mmc", "property": "band gap", "method": {"name": "HSE06, without phonons or spin–orbit coupling", "program": "dft", "known_error": "In our tests HSE06 left no gap in two magnets that are measured to have one of about 1 eV or more."}, "notes": ["The calculation keeps the crystal's symmetry, so it could miss a gap that needs orbitals or charges to order, or atoms to pair.", "The remaining notes are on the crystal's structure and ground state.", "r²SCAN leaves the 4f electron of trivalent Ce at the Fermi level, which can make an insulator a metal. A partly filled 4f shell has several states in r²SCAN, and a calculation can end in one that is up to 0.1 eV per atom above the lowest.", "r²SCAN+rVV10 can give a metal moments that are too large, or that the real one lacks, and can choose the wrong order."], "caution": "The crystal's structure or ground state is in some doubt; see the notes after the results.", "structure": {"cell": {"a": 4.311, "c": 22.936}, "sites": [["Rb", "2b", 0, 0, 0.25], ["Ce", "4f", "1/3", "2/3", 0.0768], ["Se", "2a", 0, 0, 0], ["Se", "4f", "1/3", "2/3", 0.6475]], "relaxed_in": "r²SCAN+rVV10", "starting_structure": "a calculated one from the Alexandria database"}, "values": {"band_gap_eV": 0.0}, "ground_state": {"method": "r²SCAN+rVV10", "program": "dft", "energy_above_hull_meV_per_atom": 15, "band_gap_eV": 0.0, "magnetic_order": "antiferromagnetic", "kind_of_order_is_decided_in_this_method": false}, "notes_on_the_results": {"notes": ["The remaining notes are on the crystal's structure and ground state.", "The magnetic order is undecided, since the states that were compared may fill their orbitals differently."]}, "run_times": {"this_property": ["HSE06 single point with band energies, 2 runs (24 atoms, 18 k-points, bands at 9 k-points, spin-polarised): 28 to 29 min each on 32 vCPUs.", "PBEsol+U single point, 2 runs (24 atoms, 6 k-points, spin-polarised): 40 s to 7.7 min each on 4 vCPUs (AMD EPYC).", "PBEsol+U search for the lowest filling of the orbitals (24 atoms, 6 k-points, spin-polarised, light settings): 6.1 min on 4 vCPUs (AMD EPYC).", "Together these used 32 vCPU-hours."]}}